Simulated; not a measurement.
{"formula": "SnP2Se6", "space_group": "R3", "property": "electric field gradients and quadrupole couplings", "method": {"name": "r²SCAN+rVV10", "program": "dft", "known_error": "In our tests on 74 crystals, 83 quadrupole couplings of various elements lay typically 10% from the measured ones, and within 25% four times in five, though small ones can be far off."}, "notes": ["The gradients are for atoms at rest. Vzz is the tensor's principal value of largest size. A site's number counts its element's sites in the structure's order.", "Spin–orbit coupling is left out, which can move the gradients at and beside Sn. In our tests it moved some heavy elements' by next to nothing, and Bi's in Bi₂Se₃ by over half."], "caution": "Some of these results are doubtful; see the notes after them.", "values": {"sites": {"Sn": {"Vzz_1e21_V_per_m2": -1.02, "asymmetry": 0.0}, "P1": {"Vzz_1e21_V_per_m2": -0.045, "asymmetry": 0.0, "Vzz_axis": "along c (towards a neighbouring P)"}, "P2": {"Vzz_1e21_V_per_m2": 0.059, "asymmetry": 0.0, "Vzz_axis": "along c (towards a neighbouring P)"}, "Se1": {"Vzz_1e21_V_per_m2": 41.8, "asymmetry": 0.99}, "Se2": {"Vzz_1e21_V_per_m2": 41.4, "asymmetry": 0.98}}}, "structure": {"cell": {"a": 6.359, "c": 20.079}, "sites": [["Sn", "3a", 0, 0, 0], ["P", "3a", 0, 0, 0.2758], ["P", "3a", 0, 0, 0.3876], ["Se", "9b", 0.0018, 0.6614, 0.5796], ["Se", "9b", 0.0036, 0.3362, 0.0852]], "relaxed_in": "r²SCAN+rVV10", "starting_structure": "a calculated one, made by putting other elements into a structure from the Materials Project or the Crystallography Open Database and relaxing it with the learned potential PET-OMat"}, "ground_state": {"method": "r²SCAN+rVV10", "program": "dft", "energy_above_hull_meV_per_atom": 0, "magnetic_order": "none"}, "notes_on_the_results": {"notes": ["By Löwdin's projections, P1's p orbital along the axis of Vzz holds 1.05 electrons, and the two across it 1.00 each on average; P2's p orbital along the axis of Vzz holds 1.05 electrons, and the two across it 1.00 each on average. These counts move charge from anions to cations, so they compare only between sites with like neighbours, and to about 0.03 electron. In our tests an imbalance of under 0.2 electron followed the gradient poorly.", "Where the asymmetry is near 1, Vzz's sign and axis say little.", "The remaining notes are on the crystal's structure and ground state.", "At its size, the gap in r²SCAN+rVV10 is typically 20 to 40% too narrow, by our tests, and can be under half the real one."]}, "run_times": {"this_property": ["r²SCAN+rVV10 single point with electric field gradients (9 atoms, 196 k-points): 30 s on 4 vCPUs (AMD EPYC).", "r²SCAN+rVV10 single point (9 atoms, 196 k-points): 34 s on 4 vCPUs (AMD EPYC).", "Together these used 4.3 vCPU-minutes."]}}